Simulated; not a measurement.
{"series": "The ions of GaClₙ(OEt), in the gas", "what_changes": "the number of Cl ligands, n", "about": "These values are gathered from the members' own records, and the series may have further members that aren't given here. A pair of members is compared in the methods that have both. The methods disagree on it if two put it in opposite orders, each by more than any stated margin, and it's otherwise too close to tell if one is within that margin. Signs are counted likewise. A percentage is null where the mean size is within the margin. Agreement between methods doesn't show that they're right.", "quantities": [{"quantity": "the vertical ionisation energy, in eV", "methods_and_checks": ["Single points in PySCF, in a triple-zeta basis with diffuse functions (quadruple zeta for CCSD(T)), on ωB97X-D3(BJ) structures, with a shared spin–orbit shift and, unless the value is vertical, zero-point energy. A member may never have been made. The check that follows covers only the members that are marked as within it. On 58 measured vertical ionisation energies of main-group molecules (all closed-shell, and mostly halides, hydrides and organics), ωB97M-V is off by a mean of 0.14 eV (1.3%), which passes the limit of 3% that was set beforehand, as do its trends."], "members": [{"member": "Ga(OEt)", "ωB97M-V": 9.21, "PBE0-D3(BJ)": 9.0, "r²SCAN-D4": 8.96, "B2GP-PLYP-D3(BJ)": 9.24, "CCSD(T)": 9.31}, {"member": "GaCl(OEt)", "ωB97M-V": 8.71, "PBE0-D3(BJ)": 8.64, "r²SCAN-D4": 8.63, "B2GP-PLYP-D3(BJ)": 8.59, "CCSD(T)": 8.62}], "agreement": {"margin": 0.05, "all methods": {"on_each_member's_sign": {"agree": 2, "disagree": 0}, "on_each_pair's_order": {"agree": 1, "disagree": 0}}, "PBE0-D3(BJ) against ωB97M-V": {"on_each_member's_sign": {"agree": 2, "disagree": 0}, "on_each_pair's_order": {"agree": 1, "disagree": 0}, "mean_difference": -0.14, "mean_absolute_difference_as_percent_of_the_mean_size": 1.6, "mean_absolute_difference_in_changes_between_members_as_percent_of_their_mean_size": 28.0}, "r²SCAN-D4 against ωB97M-V": {"on_each_member's_sign": {"agree": 2, "disagree": 0}, "on_each_pair's_order": {"agree": 1, "disagree": 0}, "mean_difference": -0.165, "mean_absolute_difference_as_percent_of_the_mean_size": 1.8, "mean_absolute_difference_in_changes_between_members_as_percent_of_their_mean_size": 34.0}, "B2GP-PLYP-D3(BJ) against ωB97M-V": {"on_each_member's_sign": {"agree": 2, "disagree": 0}, "on_each_pair's_order": {"agree": 1, "disagree": 0}, "mean_difference": -0.045, "mean_absolute_difference_as_percent_of_the_mean_size": 0.8, "mean_absolute_difference_in_changes_between_members_as_percent_of_their_mean_size": 30.0}, "CCSD(T) against ωB97M-V": {"on_each_member's_sign": {"agree": 2, "disagree": 0}, "on_each_pair's_order": {"agree": 1, "disagree": 0}, "mean_difference": 0.005, "mean_absolute_difference_as_percent_of_the_mean_size": 1.1, "mean_absolute_difference_in_changes_between_members_as_percent_of_their_mean_size": 38.0}}}, {"quantity": "the adiabatic ionisation energy, in eV", "methods_and_checks": ["Single points in PySCF, in a triple-zeta basis with diffuse functions (quadruple zeta for CCSD(T)), on ωB97X-D3(BJ) structures, with a shared spin–orbit shift and, unless the value is vertical, zero-point energy. A member may never have been made. Each ion has the lowest form that any start reached. Other isomers weren't searched for, and may lie lower. The check that follows covers only the members that are marked as within it. On 34 measured adiabatic ionisation energies of main-group molecules (mostly small hydrides, halides and alkyls, and none of Ga, In, Sn or Zn), ωB97M-V is off by a mean of 0.16 eV (1.6%), which passes the limit of 3% that was set beforehand, as do its trends."], "members": [{"member": "Ga(OEt)", "ωB97M-V": 8.79, "PBE0-D3(BJ)": 8.7, "r²SCAN-D4": 8.79, "B2GP-PLYP-D3(BJ)": 8.97, "CCSD(T)": 9.03}, {"member": "GaCl(OEt)", "ωB97M-V": 7.53, "PBE0-D3(BJ)": 7.56, "r²SCAN-D4": 7.63, "B2GP-PLYP-D3(BJ)": 7.51, "CCSD(T)": 7.52}], "agreement": {"margin": 0.05, "all methods": {"on_each_member's_sign": {"agree": 2, "disagree": 0}, "on_each_pair's_order": {"agree": 1, "disagree": 0}}, "PBE0-D3(BJ) against ωB97M-V": {"on_each_member's_sign": {"agree": 2, "disagree": 0}, "on_each_pair's_order": {"agree": 1, "disagree": 0}, "mean_difference": -0.03, "mean_absolute_difference_as_percent_of_the_mean_size": 0.7, "mean_absolute_difference_in_changes_between_members_as_percent_of_their_mean_size": 9.5}, "r²SCAN-D4 against ωB97M-V": {"on_each_member's_sign": {"agree": 2, "disagree": 0}, "on_each_pair's_order": {"agree": 1, "disagree": 0}, "mean_difference": 0.05, "mean_absolute_difference_as_percent_of_the_mean_size": 0.6, "mean_absolute_difference_in_changes_between_members_as_percent_of_their_mean_size": 7.9}, "B2GP-PLYP-D3(BJ) against ωB97M-V": {"on_each_member's_sign": {"agree": 2, "disagree": 0}, "on_each_pair's_order": {"agree": 1, "disagree": 0}, "mean_difference": 0.08, "mean_absolute_difference_as_percent_of_the_mean_size": 1.2, "mean_absolute_difference_in_changes_between_members_as_percent_of_their_mean_size": 15.9}, "CCSD(T) against ωB97M-V": {"on_each_member's_sign": {"agree": 2, "disagree": 0}, "on_each_pair's_order": {"agree": 1, "disagree": 0}, "mean_difference": 0.115, "mean_absolute_difference_as_percent_of_the_mean_size": 1.5, "mean_absolute_difference_in_changes_between_members_as_percent_of_their_mean_size": 19.8}}}, {"quantity": "the peak of the total cross section for ionisation by electrons, in Å²", "methods_and_checks": ["The binary-encounter-Bethe (BEB) model, on PySCF's Hartree–Fock orbitals with its threshold moved to DFT's ionisation energy, or on G₀W₀'s levels from ωB97X-D3(BJ). Both have core potentials beyond Ne. On 13 measured peak cross sections of main-group molecules (etchants, CO2 and halides of Si, Ga, Ge and Sn), BEB on Hartree–Fock's levels is off by a mean of 1.54 Å² (20.6%), and it misses the limits that were set beforehand (20% in values, 50% in their differences, and 85% of those with the right sign). On those 13, BEB on G₀W₀'s levels is off by 22.7%, and misses the limits too. On 7 more (alcohols, oxides of nitrogen and C2H2), which are too few to judge, the two are off by 12.5% and 20.6%, or 16.1% and 19.5% with a rough value for SiMe4."], "members": [{"member": "Ga(OEt)", "BEB on Hartree–Fock's levels": 9.95, "BEB on G₀W₀'s levels": 11.0}, {"member": "GaCl(OEt)", "BEB on Hartree–Fock's levels": 12.5, "BEB on G₀W₀'s levels": 13.9}], "agreement": {"BEB on G₀W₀'s levels against BEB on Hartree–Fock's levels": {"on_each_member's_sign": {"agree": 2, "disagree": 0}, "on_each_pair's_order": {"agree": 1, "disagree": 0}, "mean_difference": 1.23, "mean_absolute_difference_as_percent_of_the_mean_size": 10.9, "mean_absolute_difference_in_changes_between_members_as_percent_of_their_mean_size": 13.7}}}, {"quantity": "the mean static electronic polarisability, in Å³", "methods_and_checks": ["ωB97M-V without its VV10 term, in PySCF, with all electrons in x2c-TZVPPall and diffuse functions. The polarisability is the electronic part alone, from the dipole in small static fields. The check that follows covers only the members that are marked as within it. On 16 measured polarisabilities (of hydrides, halides, three metallocenes and OsO4), ωB97M-V is off by a mean of 0.31 Å³ (3.6%), which passes the limit of 6% that was set beforehand, as do its trends."], "members": [{"member": "Ga(OEt)", "ωB97M-V": 9.5}, {"member": "GaCl(OEt)", "ωB97M-V": 11.6}]}]}